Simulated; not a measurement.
{"material": "amorphous Ti₃₈Nb₃₆Ge₂₆ oxide", "family": "optical oxide films and glasses", "design": {"base": "Ti", "second": "Ge", "second_percent": 26, "third": "Nb", "third_percent": 36, "fourth": null, "fourth_percent": 0}, "nominal_atomic_percent": {"Ge": 8.18, "Nb": 11.32, "O": 68.55, "Ti": 11.95}, "method": "One cell of this glass, which learned potentials quenched from the melt and DFT then relaxed. One cell's values scatter about the glass's. Springs kept the hot anions from pairing. So fast a quench leaves more disorder than a real glass has, and the composition may really crystallise or unmix. VASP then calculated the cells in r²SCAN+rVV10 at one k-point, without spin. A cell counts as relaxed if no force is over 0.15 eV/Å. A learned potential proposes how the ions follow a strain or a field, and directions in which it slides are pinned. That can leave one cell's modulus a fifth too high. The moduli are Voigt's averages, an upper bound. Neighbours are counted within 1.32 times the cation's usual distance to its three nearest anions, and their means are over the cations. The mean bond length averages each kind of bond's median. The formation energy is from the elements' crystals and molecules, whose runs had their own cutoff and k-meshes, with no correction. The electrons' responses are plain r²SCAN's. The spectrum is of independent electrons on a finer mesh, with the empty bands raised by HSE06's shift. Tauc's line is fitted where α is 30,000 to 200,000 per cm, and no gap is given where it ends well below the cells' lowest transitions. The index is at 633 nm, from ε∞ in a finite field, with that spectrum's dispersion.", "check_against_measurements": {"summary": "Against measurements on dense films and bulk glasses of oxides and oxynitrides, this method's mean error, and its root-mean-square error in a change, were: density 1% low and 5% (45 cases); Young's modulus 18% low and 21% (29 cases); index 1% high and 3% (34 cases); dielectric constant κ 3% low and 37% (76 cases); Tauc gap 13% low and 23% (31 cases, and 1 with no value). Over amorphous materials of all sorts, they were 1% high and 2% for 50 bond lengths, and 1% high and 13% for 53 coordination numbers. No formation energy or thermal conductivity was compared.", "properties": {"density": {"bar": "met", "least_change_taken_as_resolved": "12%"}, "Young's modulus": {"bar": "missed, with an error in a change of 21% (23% among films), against a bar of 11% and 64% for predicting no change", "least_change_taken_as_resolved": "26%"}, "refractive index": {"bar": "missed, with an error in a change of 4.1% among films, against a bar of 3.5% and 19% for predicting no change", "least_change_taken_as_resolved": "7%"}, "dielectric constant κ": {"bar": "missed, with an error in a change of 37% (45% among films), against a bar of 15% and 90% for predicting no change", "least_change_taken_as_resolved": "57%"}, "Tauc gap": {"bar": "missed, with an error in a change of 23%, against a bar of 9% and 39% for predicting no change", "least_change_taken_as_resolved": "26%"}, "mean bond length": {"bar": "missed, with an error in a change of 2.7% among films, against a bar of 2% and 22% for predicting no change", "least_change_taken_as_resolved": "4%"}, "mean coordination number": {"bar": "missed, with an error in a change of 13% (15% among films), against a bar of 10% and 69% for predicting no change", "least_change_taken_as_resolved": "17%"}}}, "atoms_in_the_cell": {"Ge": 8, "Nb": 12, "O": 70, "Ti": 12}, "density_g_per_cm3": 3.957, "youngs_modulus_gpa": 54.88, "mean_coordination": 4.875, "mean_bond_length_angstrom": 1.875, "formation_energy_ev_per_atom": -2.709, "static_dielectric_constant": 17.938, "refractive_index": 2.065, "tauc_gap_ev": 4.264, "bulk_modulus_gpa": 33.896, "shear_modulus_gpa": 22.306, "electronic_dielectric_constant": 4.067, "hse06_gap_between_levels_at_gamma_ev": 4.328, "failures": [], "structure_from_the_learned_potential": {"cubic_cell_side_angstrom": 11.27, "positions_angstrom": {"Ge": [[3.985, 3.245, 1.227], [5.176, 3.298, 9.497], [10.391, 4.881, 10.04], [3.046, 7.154, 6.121], [6.09, 6.465, 6.692], [8.179, 6.325, 11.198], [1.223, 6.819, 3.632], [9.51, 6.297, 5.002]], "Nb": [[5.406, 10.523, 0.426], [7.821, 1.545, 10.303], [9.466, 11.015, 4.812], [0.061, 2.197, 2.902], [0.294, 10.346, 8.1], [10.21, 1.963, 7.2], [1.74, 5.737, 0.391], [0.388, 9.323, 0.502], [6.893, 8.869, 9.002], [5.252, 0.015, 3.934], [7.732, 2.168, 2.822], [5.133, 7.415, 0.965]], "O": [[5.841, 5.802, 4.393], [3.681, 6.651, 0.31], [4.596, 4.882, 9.163], [4.322, 9.21, 1.426], [3.936, 0.039, 11.023], [6.639, 2.278, 6.545], [8.171, 0.935, 8.446], [5.215, 0.377, 5.868], [7.06, 5.03, 6.718], [5.912, 8.739, 10.806], [2.621, 4.089, 0.597], [10.493, 6.123, 8.87], [9.629, 2.876, 2.745], [9.471, 9.382, 4.097], [9.526, 4.616, 5.276], [10.997, 0.62, 3.768], [7.846, 10.8, 5.868], [4.307, 3.564, 5.31], [8.251, 6.893, 3.906], [11.16, 3.417, 9.483], [5.689, 9.491, 3.969], [9.197, 6.791, 1.268], [6.516, 6.191, 0.46], [2.836, 1.709, 6.09], [10.76, 6.953, 3.9], [6.528, 7.863, 5.743], [8.368, 7.522, 9.925], [1.906, 5.581, 9.766], [9.562, 1.547, 10.868], [8.528, 9.193, 8.234], [4.838, 2.674, 11.095], [6.975, 11.169, 10.675], [11.247, 5.095, 0.285], [3.294, 1.776, 1.874], [5.889, 0.015, 1.99], [5.858, 1.898, 3.61], [0.4, 2.734, 6.482], [10.976, 0.944, 8.734], [8.73, 4.77, 10.601], [4.751, 7.32, 2.854], [1.951, 6.2, 5.101], [1.261, 3.178, 3.948], [10.116, 9.291, 1.507], [1.619, 5.783, 2.339], [1.905, 8.373, 3.138], [9.11, 3.398, 7.65], [11.141, 8.537, 7.772], [6.174, 7.34, 8.261], [7.416, 2.215, 1.033], [9.237, 7.094, 6.518], [2.462, 7.21, 7.739], [7.208, 8.357, 2.241], [1.953, 10.455, 7.757], [0.042, 10.0, 10.096], [1.633, 10.528, 1.215], [4.382, 6.063, 6.64], [4.891, 4.212, 2.335], [8.302, 0.499, 3.355], [3.518, 10.829, 3.576], [1.12, 7.672, 0.308], [0.59, 1.81, 1.107], [4.57, 2.197, 8.27], [7.407, 3.688, 4.08], [1.829, 1.357, 10.271], [10.557, 11.146, 6.486], [6.912, 3.035, 9.585], [3.611, 8.472, 5.181], [6.111, 10.343, 8.167], [9.134, 1.872, 5.628], [2.376, 4.315, 7.189]], "Ti": [[3.014, 5.504, 8.357], [0.091, 1.873, 10.356], [6.951, 0.417, 7.096], [5.543, 4.061, 4.025], [6.422, 7.547, 3.963], [9.671, 7.602, 8.178], [8.956, 8.105, 2.498], [4.639, 2.096, 6.467], [2.401, 0.794, 0.604], [2.045, 3.228, 5.732], [3.627, 8.933, 3.394], [8.096, 3.641, 6.098]]}}, "structure_relaxed_by_dft": {"cubic_cell_side_angstrom": 11.247, "positions_angstrom": {"Ge": [[4.026, 3.256, 1.273], [5.149, 3.292, 9.481], [10.338, 4.798, 9.913], [2.971, 7.178, 6.111], [6.049, 6.454, 6.511], [8.168, 6.29, 11.154], [1.188, 6.793, 3.58], [9.462, 6.273, 4.956]], "Nb": [[5.439, 10.497, 0.425], [7.83, 1.585, 10.356], [9.462, 10.991, 4.859], [0.039, 2.229, 2.897], [0.323, 10.259, 8.064], [10.094, 1.945, 7.379], [1.69, 5.654, 0.376], [0.432, 9.258, 0.509], [6.898, 8.811, 8.952], [5.208, 0.06, 3.925], [7.687, 2.189, 2.827], [5.108, 7.374, 0.934]], "O": [[5.813, 5.866, 4.532], [3.642, 6.604, 0.317], [4.594, 4.883, 9.122], [4.319, 9.186, 1.409], [3.984, 0.075, 11.012], [6.625, 2.272, 6.592], [8.286, 0.959, 8.432], [5.207, 0.385, 5.847], [7.042, 5.032, 6.694], [5.903, 8.709, 10.757], [2.647, 4.052, 0.611], [10.483, 6.105, 8.82], [9.577, 2.89, 2.732], [9.459, 9.378, 4.092], [9.533, 4.595, 5.279], [10.935, 0.671, 3.784], [7.819, 10.771, 5.85], [4.398, 3.583, 5.37], [8.199, 6.868, 3.859], [11.055, 3.316, 9.283], [5.65, 9.507, 3.926], [9.201, 6.762, 1.24], [6.508, 6.16, 0.468], [2.829, 1.703, 6.011], [10.691, 6.961, 3.837], [6.537, 7.944, 5.688], [8.341, 7.496, 9.884], [1.885, 5.523, 9.729], [9.592, 1.593, 10.877], [8.562, 9.183, 8.22], [4.881, 2.701, 11.108], [7.008, 11.177, 10.672], [11.216, 4.88, 0.196], [3.343, 1.78, 1.928], [5.896, 0.034, 1.994], [5.822, 1.933, 3.598], [0.348, 2.618, 6.572], [11.013, 0.852, 8.8], [8.684, 4.726, 10.524], [4.769, 7.299, 2.845], [1.873, 6.224, 5.09], [1.207, 3.203, 3.984], [10.13, 9.28, 1.507], [1.544, 5.681, 2.332], [1.884, 8.329, 3.037], [9.053, 3.47, 7.693], [11.132, 8.472, 7.646], [6.202, 7.337, 8.13], [7.401, 2.231, 1.006], [9.164, 7.081, 6.464], [2.38, 7.206, 7.735], [7.234, 8.398, 2.212], [1.986, 10.393, 7.725], [0.081, 9.844, 10.057], [1.689, 10.494, 1.161], [4.321, 6.122, 6.65], [4.918, 4.264, 2.365], [8.271, 0.565, 3.409], [3.477, 10.815, 3.551], [1.08, 7.562, 0.336], [0.622, 1.787, 1.13], [4.502, 2.174, 8.287], [7.393, 3.705, 4.102], [1.898, 1.434, 10.271], [10.534, 11.094, 6.511], [6.885, 2.981, 9.513], [3.557, 8.471, 5.132], [6.154, 10.367, 8.19], [9.092, 1.864, 5.75], [2.361, 4.295, 7.17]], "Ti": [[2.997, 5.507, 8.325], [0.143, 1.876, 10.338], [7.0, 0.443, 7.121], [5.548, 4.116, 4.077], [6.415, 7.639, 3.913], [9.648, 7.58, 8.113], [8.979, 8.086, 2.475], [4.605, 2.086, 6.483], [2.444, 0.82, 0.629], [1.897, 3.173, 5.787], [3.594, 8.93, 3.346], [8.082, 3.643, 6.124]]}}, "run_times": ["melt and quench on the learned potential PET-MAD-S 1.6 (with VASP's single points, to correct its pressure), 6 runs (98 to 102 atoms): 4,888 to 8,259 s each on 4 vCPUs (AMD EPYC, Intel Xeon).", "r²SCAN+rVV10 relaxation in VASP, 6 runs (98 to 102 atoms): 801 to 4,302 s each on 16 vCPUs (AMD EPYC, Intel Xeon).", "r²SCAN response to a field in VASP, 4 runs (98 to 102 atoms): 2,058 to 2,855 s each on 16 vCPUs (AMD EPYC, Intel Xeon).", "r²SCAN+rVV10 force constants in VASP, 4 runs (98 to 102 atoms): 1,522 to 2,235 s each on 16 vCPUs (AMD EPYC, Intel Xeon).", "r²SCAN+rVV10 elastic constants in VASP, 6 runs (98 to 102 atoms): 1,863 to 3,617 s each on 16 vCPUs (AMD EPYC, Intel Xeon).", "HSE06 levels in VASP, 4 runs (98 to 102 atoms): 302 to 402 s each on 16 vCPUs (AMD EPYC, Intel Xeon).", "r²SCAN optical spectrum in VASP, 4 runs (98 to 102 atoms): 947 to 1,424 s each on 16 vCPUs (AMD EPYC, Intel Xeon)."]}